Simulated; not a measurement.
{"formula": "AlPSe4", "space_group": "P-42c", "property": "relaxed structure and formation energy", "method": {"name": "r²SCAN+rVV10", "program": "dft", "known_error": "On crystals of molecules or chains in our tests, it missed measured formation enthalpies by 0.07 eV per atom and volumes by 3% on average. Its competing phases and elements may have used any of our builds. Put on one zero, their energies agreed within 0.13 meV per atom in nine of ten, but about one magnetic run in fifty ended in another state."}, "notes": ["A learned potential took the relaxation's first steps, and DFT finished it. No distortion of lower symmetry was looked for, except any that an order of spins or orbitals brings, so the crystal may be unstable against one.", "The hull is built from a list of measured and predicted phases of these elements, in the same method. Most of those were relaxed by a learned potential and then loosely by DFT, which in a few left the potential's cell as it was.", "Through its 4 Se, Al shares edges with 2 P. Through its 4 Se, P shares edges with 2 Al.", "The formation energy is relative to fcc Al, black P (measured enthalpies usually start from red P or else from white P, which lies higher) and trigonal Se.", "The gap in r²SCAN+rVV10 is typically 20 to 30% too narrow, by our tests."], "structure": {"cell": {"a": 6.046, "c": 9.042}, "sites": [["Al", "2a", 0, 0, 0.25], ["P", "2b", 0.5, 0, 0.25], ["Se", "8n", 0.2048, 0.271, 0.6134]], "relaxed_in": "r²SCAN+rVV10", "before_relaxation": {"source": "a guess, made by putting other elements into another crystal's structure, and relaxing or resizing it with learned potentials", "space_group": "P-42c", "cell": {"a": 6.06, "c": 9.918}, "sites": [["Al", "2a", 0, 0, 0.25], ["P", "2b", 0.5, 0, 0.25], ["Se", "8n", 0.2009, 0.2716, 0.6237]]}}, "values": {"formation_energy_eV_per_atom": -0.471, "energy_above_hull_meV_per_atom": 0, "cohesive_energy_eV_per_atom": 3.49, "band_gap_eV": 1.79, "gap_is_direct": false, "least_direct_gap_eV": 2.07, "density_g_per_cm3": 3.76, "volume_Å3_per_atom": 27.54, "magnetic_order": "none", "dimensions_of_bonding": 1, "is_polar": false, "nearest_neighbours_Å": {"P–Se": 2.23, "Al–Se": 2.4}, "neighbours": {"Al": "4 Se at 2.40 Å [AlSe₄ tetrahedron, angles 94 to 118°]", "P": "4 Se at 2.23 Å", "Se": "1 P at 2.23 Å and 1 Al at 2.40 Å (P–Se–Al 81°)"}, "lowest_mixture_of_other_formulas": [{"formula": "Al2Se3", "space_group": "Pnma", "share_of_atoms": 0.417, "formation_energy_eV_per_atom": -0.996, "structure_is_by_analogy": true}, {"formula": "P2Se7", "space_group": "P-1", "share_of_atoms": 0.375, "formation_energy_eV_per_atom": -0.041, "structure_is_by_analogy": true}, {"formula": "P2Se3", "space_group": "P2_1/c", "share_of_atoms": 0.208, "formation_energy_eV_per_atom": -0.069, "structure_is_by_analogy": true}], "energy_above_that_mixture_meV_per_atom": -27}, "notes_on_the_results": {"notes": ["The strongest bonds, judged by their lengths, form chains, and the shortest contact between those is Se–Se at 3.56 Å.", "The Al₂Se₃ in the mixture lies 5 meV per atom below a measured form, which is in space group Cc (COD 2310488).", "Another structure of this formula, one built by analogy with a form of AlPS₄, in space group I222, lies 18 meV per atom above the crystal.", "No moments survive from a start with parallel spins.", "The band gap is indirect, from M to Γ. The least direct gap lies at Γ."]}, "run_times": {"relaxation_and_ground_state": ["The learned potential PET-MAD, first guess at the structure, which DFT may not use (12 atoms): 12 s on 4 vCPUs (AMD EPYC).", "r²SCAN+rVV10 single point (12 atoms, 36 k-points, spin-polarised): 23 s on 4 vCPUs (AMD EPYC).", "r²SCAN+rVV10 relaxation (12 atoms, 36 k-points, 8 steps): 25 s on 4 vCPUs (AMD EPYC).", "r²SCAN+rVV10 relaxation (12 atoms, 108 k-points, 2 steps): 8 s on 16 vCPUs (AMD EPYC).", "r²SCAN+rVV10 single point with band energies (12 atoms, 36 k-points, bands at 42 k-points): 12 s on 16 vCPUs (AMD EPYC).", "r²SCAN+rVV10 single point with band energies (12 atoms, 36 k-points, bands at 12 k-points): 23 s on 4 vCPUs (AMD EPYC).", "Together these used 11 vCPU-minutes."]}}